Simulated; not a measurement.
{"formula": "TiNi3", "space_group": "P6_3/mmc", "property": "relaxed structure and ground state", "method": {"name": "optB88-vdW", "program": "VASP 6.6.1", "in_general": "The crystal is relaxed with density functional theory in VASP, a plane-wave PAW code, using optB88-vdW, a nonlocal van der Waals functional, with spin. DFT starts from a learned potential's guess (PET-MAD or PET-OMat) where that lies near the starting structure, and from the starting structure too where the guess goes far. A few collinear magnetic orders are tried wherever a moment survives, and the relaxation keeps the starting symmetry unless such an order lowers it. All this is at 0 K, for perfectly ordered crystals, without zero-point energy, spin–orbit coupling or a Hubbard U. VASP gives the energies, forces and stresses, and our own optimiser moves the atoms and the cell, with the stress corrected for the finite cutoff."}, "structure": {"cell": {"a": 5.094, "c": 8.312}, "sites": [["Ti", "2a", 0, 0, 0], ["Ti", "2c", "1/3", "2/3", 0.25], ["Ni", "6g", 0.5, 0, 0], ["Ni", "6h", 0.8284, 0.6568, 0.25]], "relaxed_in": "optB88-vdW", "starting_structure": "a measured one from the Crystallography Open Database", "before_relaxation": {"space_group": "P6_3/mmc", "cell": {"a": 5.096, "c": 8.304}, "sites": [["Ti", "2a", 0, 0, 0], ["Ti", "2c", "1/3", "2/3", 0.25], ["Ni", "6g", 0.5, 0, 0], ["Ni", "6h", 0.8334, 0.6668, 0.25]]}}, "values": {"volume_Å3_per_atom": 11.67, "density_g_per_cm3": 7.96, "formation_energy_eV_per_atom": -0.513, "band_gap_eV": 0.0, "magnetic_order": "none"}, "measured": ["Measured at an unlisted temperature: a = 5.096 Å and c = 8.304 Å (Zeitschrift für Kristallographie 101, 78, 1939; COD 1010452). Cells that old were often given in kX units, and so may be 0.2% too short. The relaxed volume is the same. In the measured cell, the relaxed fractional coordinates put every atom within 0.05 Å of its measured place."], "notes_on_the_results": {"notes": ["Relaxed TiNi₃: space group P6_3/mmc, 16 atoms in the primitive cell, 11.67 Å³ per atom, 7.96 g/cm³", "Neighbours: Ti1 has 12 Ni (6 at 2.55 and 6 at 2.57 Å) [cuboctahedron]. Ti2 has 12 Ni at 2.55 Å [anticuboctahedron]. Ni1 has 8 Ni (4 at 2.53 and 4 at 2.55 Å) and 4 Ti at 2.55 Å [cuboctahedron]. Ni2 has 8 Ni (2 at 2.47, 4 at 2.53 and 2 at 2.62 Å) and 4 Ti (2 at 2.55 and 2 at 2.57 Å) [anticuboctahedron]. The shortest Ti–Ti distance is 3.60 Å.", "Formation energy: −0.513 eV per atom, from hcp Ti (space group P6_3/mmc) and ferromagnetic fcc Ni (space group Fm-3m).", "Magnetism: no moments. No lower state came from starting with parallel spins.", "Band gap (optB88-vdW): none, as the valence and conduction bands overlap, by at least 0.66 eV. The density of states at the Fermi level, averaged over about 0.1 eV, is 0.21 per eV per atom."]}, "run_times": {"this_calculation": ["VASP, optB88-vdW single point, 5 runs (16 atoms): from 2.1 min (196 k-points, light settings) to 7.3 min (196 k-points, spin-polarised, light settings) on 32 vCPUs (AMD EPYC), summing to 22 min.", "The learned potential PET-OMat, finite-difference Hessian to precondition DFT's relaxation, 2 runs (16 atoms): 12 to 14 s each on 4 vCPUs.", "VASP, optB88-vdW relaxation, 2 runs (16 atoms, 3 steps): 7.7 min (144 k-points) and 9.9 min (320 k-points) on 32 vCPUs.", "VASP, optB88-vdW single point with band energies (16 atoms, 320 k-points, bands at 307 k-points): 20 min on 32 vCPUs (AMD EPYC).", "Together these used 32 vCPU-hours."]}}